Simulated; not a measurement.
{"formula": "Y2ZnGa", "space_group": "P4/mmm", "property": "relaxed structure and formation energy", "method": {"name": "r²SCAN", "program": "dft", "known_error": "On alloys and other crystals with few anions or none in our tests, it missed measured formation enthalpies by 0.05 eV per atom and volumes by 1.5% on average. Its competing phases and elements may have used any of our builds. Put on one zero, their energies agreed within 0.13 meV per atom in nine of ten, but about one magnetic run in fifty ended in another state."}, "notes": ["A learned potential took the relaxation's first steps, and DFT finished it. No distortion of lower symmetry was looked for, except any that an order of spins or orbitals brings, so the crystal may be unstable against one.", "The hull is built from a list of measured and predicted phases of these elements, in the same method. Most of those were relaxed by a learned potential and then loosely by DFT, which in a few left the potential's cell as it was.", "In our tests the cohesive energies of 22 transition metals missed by 0.4 eV per atom on average, and a compound carries its elements' errors in proportion.", "The states at the Fermi level are averaged over about 0.1 eV.", "The formation energy is relative to hcp Y (ferromagnetic in r²SCAN, unlike the real metal; the moments lower that metal by about 40 meV per Y atom), hcp Zn and α-Ga."], "values": {"formation_energy_eV_per_atom": -0.539, "energy_above_hull_meV_per_atom": 39, "cohesive_energy_eV_per_atom": 3.68, "band_gap_eV": 0.0, "states_at_fermi_level_per_eV_per_atom": 0.68, "unenhanced_sommerfeld_coefficient_mJ_per_K2_per_mol_of_atoms": 1.6, "density_g_per_cm3": 5.74, "volume_Å3_per_atom": 22.65, "magnetic_order": "none", "dimensions_of_bonding": 3, "is_polar": false, "nearest_neighbours_Å": {"Y–Ga": 3.09, "Y–Zn": 3.09}, "neighbours": {"Y": "4 Zn at 3.09 Å, 4 Ga at 3.09 Å and 6 Y (4 at 3.56 and 2 at 3.57 Å)", "Zn": "8 Y at 3.09 Å [cube]", "Ga": "8 Y at 3.09 Å [cube]"}, "shortest_distances_of_other_pairs_Å": {"Zn–Ga": 3.56, "Zn–Zn": 3.57, "Ga–Ga": 3.57}, "lowest_mixture_of_other_formulas": [{"formula": "Y3Ga2", "space_group": "I4/mcm", "share_of_atoms": 0.625, "formation_energy_eV_per_atom": -0.653, "structure_is_from": "the Materials Project"}, {"formula": "YZn2", "space_group": "Imma", "share_of_atoms": 0.375, "formation_energy_eV_per_atom": -0.453, "structure_is_by_analogy": true}], "energy_above_that_mixture_meV_per_atom": 39}, "structure": {"cell": {"a": 5.04, "c": 3.566}, "sites": [["Y", "2e", 0, 0.5, 0.5], ["Zn", "1a", 0, 0, 0], ["Ga", "1c", 0.5, 0.5, 0]], "relaxed_in": "r²SCAN", "before_relaxation": {"source": "a calculated one from the Alexandria database", "space_group": "P4/mmm", "cell": {"a": 5.068, "c": 3.572}, "sites": [["Y", "2e", 0, 0.5, 0.5], ["Zn", "1a", 0, 0, 0], ["Ga", "1c", 0.5, 0.5, 0]]}}, "notes_on_the_results": {"notes": ["Another structure of this formula, one from the Materials Project in space group Fm-3m, lies 9 meV per atom below the crystal. That structure has a formation energy of −0.548 eV per atom and 22.6 Å³ per atom, and is listed with 4 atoms in its primitive cell. On its own mesh of k-points, that structure's gap is zero in r²SCAN.", "No lower state came from starting with parallel or opposed spins."]}, "run_times": {"relaxation_and_ground_state": ["The learned potential PET-MAD, first guess at the structure, which DFT may not use (4 atoms): 14 s on 4 vCPUs (AMD EPYC).", "r²SCAN single point, 12 runs: from 3 s (4 atoms, 384 k-points, light settings) to 30 s (8 atoms, 192 k-points, spin-polarised, light settings) on 4 vCPUs, summing to 3.0 min.", "r²SCAN relaxation (4 atoms, 432 k-points, 2 steps): 22 s on 4 vCPUs (Intel Xeon).", "r²SCAN relaxation (4 atoms, 2,420 k-points, 4 steps): 20 s on 16 vCPUs (Intel Xeon).", "r²SCAN single point with band energies (4 atoms, 504 k-points, bands at 228 k-points): 26 s on 4 vCPUs (Intel Xeon).", "Together these used 22 vCPU-minutes."]}}